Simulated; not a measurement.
{"material": "amorphous Lu₀.₆Si₀.₄O₁.₇ on GaN", "family": "amorphous insulators on GaN and silicon carbide", "design": {"channel": "GaN", "host": "Lu", "guest": "Si", "share": 0.4, "nitrogen": 0}, "what": "one periodic stack of amorphous Lu₀.₆Si₀.₄O₁.₇ and GaN(0001), with two interfaces", "formula": "Ga120Lu24H18N120O77Si16", "method": "Quenched from the melt with the learned potential PET-MAD, and partly relaxed in r²SCAN with the channel's inner planes held. The barriers use this stack's line-up, HSE06 edges for the channel, and dielectric-dependent PBE0 edges for the vibrating glass. The channel is two mirrored halves, whose backs are capped with hydrogen and face each other across a gap.", "check_against_measurements": {"summary": "Barriers for holes were compared with 18 photoemission values from three groups, mostly of simple oxides on GaN. A change of insulator within one group's values was 0.63 eV off, against 1.03 eV for predicting no change, but among the metal oxides alone it was hardly better than predicting no change. Barriers for electrons failed the same check (1.6 eV off, no better than no change), and oxynitrides, the interface's own dipole and the other properties are unchecked.", "properties": {"barrier for holes": {"bar": "missed, with an error in a change of 0.63 eV, where 0.5 was allowed and predicting no change gives 1.03", "least_change_taken_as_resolved": "0.65 eV"}}, "failed": {"barrier for electrons": "an error in a change of 1.63 eV, against a bar of 0.50 and 1.60 for predicting no change"}}, "known_limit": "Against 12 measured cases on GaN and SiC, ten of this method's conduction edges were within about 0.8 eV, as often high as low. MgO's was about 3 eV too low, and that of an oxide of Al and Ti 1.5 eV too high. So a change in the barrier for electrons between insulators was no better than predicting none.", "caveats": ["By our own rule, a cell is partly crystallised if its cations' strongest Bragg peak is over half a perfect crystal's. Glassy ones have 0.15 to 0.4 of it, and some lie between.", "The hybrid's gaps of these glasses can miss those of real films by about 2 eV either way. Silica's is 9.9 eV against a measured 8.9 (Afanas'ev and Stesmans, 2000), and MgO's barriers on GaN are 2.3 eV for holes and 0.1 for electrons, against a measured 1.2 and 2.8 (Supardan and colleagues, 2019)."], "quench_ps": 13.8, "partly_crystallised": false, "strongest_bragg_peak_of_the_cations": 0.248, "barriers_ev": {"electrons": 2.269, "holes": 1.369}, "r2scan_gap_at_one_k_point_ev": 2.41, "largest_force_left_ev_angstrom": 0.032, "structure_from_learned_potential": {"lattice_angstrom": [[9.567, 5.524, 0.0], [-9.567, 5.524, 0.0], [0.0, 0.0, 44.928]], "sites_fractional": [["Ga", 0.9935, 0.5077, 0.6239], ["Ga", 0.1624, 0.8383, 0.6214], ["Ga", 0.9954, 0.999, 0.6244], ["Ga", 0.1566, 0.3311, 0.6252], ["Ga", 0.3302, 0.6733, 0.6253], ["Ga", 0.33, 0.1669, 0.6264], ["Ga", 0.4903, 0.4965, 0.6257], ["Ga", 0.6603, 0.8309, 0.6251], ["Ga", 0.4947, 0.005, 0.6223], ["Ga", 0.6654, 0.3399, 0.6233], ["Ga", 0.8297, 0.6721, 0.6222], ["Ga", 0.8268, 0.1646, 0.6228], ["N", 0.1649, 0.6693, 0.6103], ["N", 0.3304, 0.0061, 0.6084], ["N", 0.1631, 0.1684, 0.6112], ["N", 0.3234, 0.5007, 0.6121], ["N", 0.497, 0.8361, 0.6104], ["N", 0.4954, 0.3335, 0.6108], ["N", 0.6556, 0.6639, 0.6101], ["N", 0.8267, 0.9965, 0.6102], ["N", 0.6653, 0.1717, 0.6098], ["N", 0.828, 0.5046, 0.6084], ["N", 0.9952, 0.8372, 0.6082], ["N", 0.994, 0.3368, 0.6111], ["Ga", 0.1669, 0.6668, 0.5666], ["Ga", 0.3332, 0.0017, 0.5659], ["Ga", 0.1668, 0.1667, 0.5672], ["Ga", 0.3322, 0.5001, 0.5674], ["Ga", 0.4999, 0.8334, 0.5668], ["Ga", 0.4991, 0.3331, 0.5671], ["Ga", 0.6648, 0.6661, 0.5668], ["Ga", 0.8324, 0.9986, 0.5666], ["Ga", 0.6667, 0.1676, 0.5663], ["Ga", 0.8326, 0.5005, 0.5658], ["Ga", 0.9993, 0.834, 0.5657], ["Ga", 0.9997, 0.3341, 0.5669], ["N", 0.0, 0.5, 0.5524], ["N", 0.1667, 0.8333, 0.5524], ["N", 0.0, 0.0, 0.5524], ["N", 0.1667, 0.3333, 0.5524], ["N", 0.3333, 0.6667, 0.5524], ["N", 0.3333, 0.1667, 0.5524], ["N", 0.5, 0.5, 0.5524], ["N", 0.6667, 0.8333, 0.5524], ["N", 0.5, 0.0, 0.5524], ["N", 0.6667, 0.3333, 0.5524], ["N", 0.8333, 0.6667, 0.5524], ["N", 0.8333, 0.1667, 0.5524], ["Ga", 0.0, 0.5, 0.5089], ["Ga", 0.1667, 0.8333, 0.5089], ["Ga", 0.0, 0.0, 0.5089], ["Ga", 0.1667, 0.3333, 0.5089], ["Ga", 0.3333, 0.6667, 0.5089], ["Ga", 0.3333, 0.1667, 0.5089], ["Ga", 0.5, 0.5, 0.5089], ["Ga", 0.6667, 0.8333, 0.5089], ["Ga", 0.5, 0.0, 0.5089], ["Ga", 0.6667, 0.3333, 0.5089], ["Ga", 0.8333, 0.6667, 0.5089], ["Ga", 0.8333, 0.1667, 0.5089], ["N", 0.1667, 0.6667, 0.4946], ["N", 0.3333, 1.0, 0.4946], ["N", 0.1667, 0.1667, 0.4946], ["N", 0.3333, 0.5, 0.4946], ["N", 0.5, 0.8333, 0.4946], ["N", 0.5, 0.3333, 0.4946], ["N", 0.6667, 0.6667, 0.4946], ["N", 0.8333, 1.0, 0.4946], ["N", 0.6667, 0.1667, 0.4946], ["N", 0.8333, 0.5, 0.4946], ["N", 0.0, 0.8333, 0.4946], ["N", 1.0, 0.3333, 0.4946], ["Ga", 0.1667, 0.6667, 0.4511], ["Ga", 0.3333, 1.0, 0.4511], ["Ga", 0.1667, 0.1667, 0.4511], ["Ga", 0.3333, 0.5, 0.4511], ["Ga", 0.5, 0.8333, 0.4511], ["Ga", 0.5, 0.3333, 0.4511], ["Ga", 0.6667, 0.6667, 0.4511], ["Ga", 0.8333, 1.0, 0.4511], ["Ga", 0.6667, 0.1667, 0.4511], ["Ga", 0.8333, 0.5, 0.4511], ["Ga", 0.0, 0.8333, 0.4511], ["Ga", 1.0, 0.3333, 0.4511], ["N", 0.0, 0.5, 0.4368], ["N", 0.1667, 0.8333, 0.4368], ["N", 0.0, 0.0, 0.4368], ["N", 0.1667, 0.3333, 0.4368], ["N", 0.3333, 0.6667, 0.4368], ["N", 0.3333, 0.1667, 0.4368], ["N", 0.5, 0.5, 0.4368], ["N", 0.6667, 0.8333, 0.4368], ["N", 0.5, 0.0, 0.4368], ["N", 0.6667, 0.3333, 0.4368], ["N", 0.8333, 0.6667, 0.4368], ["N", 0.8333, 0.1667, 0.4368], ["Ga", 0.0, 0.5, 0.3933], ["Ga", 0.1667, 0.8333, 0.3933], ["Ga", 0.0, 0.0, 0.3933], ["Ga", 0.1667, 0.3333, 0.3933], ["Ga", 0.3333, 0.6667, 0.3933], ["Ga", 0.3333, 0.1667, 0.3933], ["Ga", 0.5, 0.5, 0.3933], ["Ga", 0.6667, 0.8333, 0.3933], ["Ga", 0.5, 0.0, 0.3933], ["Ga", 0.6667, 0.3333, 0.3933], ["Ga", 0.8333, 0.6667, 0.3933], ["Ga", 0.8333, 0.1667, 0.3933], ["N", 0.1667, 0.6667, 0.379], ["N", 0.3333, 1.0, 0.379], ["N", 0.1667, 0.1667, 0.379], ["N", 0.3333, 0.5, 0.379], ["N", 0.5, 0.8333, 0.379], ["N", 0.5, 0.3333, 0.379], ["N", 0.6667, 0.6667, 0.379], ["N", 0.8333, 1.0, 0.379], ["N", 0.6667, 0.1667, 0.379], ["N", 0.8333, 0.5, 0.379], ["N", 0.0, 0.8333, 0.379], ["N", 1.0, 0.3333, 0.379], ["H", 0.3333, 1.0, 0.3563], ["H", 0.1667, 0.1667, 0.3563], ["H", 0.3333, 0.5, 0.3563], ["H", 0.5, 0.8333, 0.3563], ["H", 0.6667, 0.6667, 0.3563], ["H", 0.6667, 0.1667, 0.3563], ["H", 0.8333, 0.5, 0.3563], ["H", 0.0, 0.8333, 0.3563], ["H", 1.0, 0.3333, 0.3563], ["Ga", 0.9939, 0.4867, 0.0023], ["Ga", 0.1643, 0.8292, 0.0008], ["Ga", 0.999, 0.9975, 0.9978], ["Ga", 0.1726, 0.3386, 0.0021], ["Ga", 0.3343, 0.6653, 0.9984], ["Ga", 0.33, 0.1631, 0.9971], ["Ga", 0.5037, 0.5032, 0.004], ["Ga", 0.6692, 0.8393, 0.0019], ["Ga", 0.5012, 0.0012, 0.0016], ["Ga", 0.671, 0.3384, 0.9978], ["Ga", 0.836, 0.6707, 0.002], ["Ga", 0.8433, 0.1879, 0.0007], ["N", 0.1638, 0.6591, 0.0132], ["N", 0.3329, 0.9995, 0.0135], ["N", 0.1667, 0.166, 0.0126], ["N", 0.339, 0.505, 0.0154], ["N", 0.4986, 0.8334, 0.015], ["N", 0.499, 0.3295, 0.0131], ["N", 0.6714, 0.674, 0.0158], ["N", 0.8371, 0.0111, 0.0126], ["N", 0.6678, 0.1715, 0.0133], ["N", 0.8328, 0.5018, 0.0149], ["N", 0.0016, 0.8352, 0.015], ["N", 0.0101, 0.3337, 0.0184], ["Ga", 0.1667, 0.6653, 0.0573], ["Ga", 0.3332, 0.0005, 0.0574], ["Ga", 0.1667, 0.1662, 0.0569], ["Ga", 0.3336, 0.5012, 0.0584], ["Ga", 0.4993, 0.8327, 0.058], ["Ga", 0.4996, 0.3313, 0.0572], ["Ga", 0.6678, 0.6681, 0.0588], ["Ga", 0.835, 0.0024, 0.0571], ["Ga", 0.6672, 0.1678, 0.0576], ["Ga", 0.8328, 0.4998, 0.0581], ["Ga", 0.0003, 0.8339, 0.0581], ["Ga", 0.0011, 0.3331, 0.06], ["N", 0.0, 0.5, 0.0721], ["N", 0.1667, 0.8333, 0.0721], ["N", 0.0, 0.0, 0.0721], ["N", 0.1667, 0.3333, 0.0721], ["N", 0.3333, 0.6667, 0.0721], ["N", 0.3333, 0.1667, 0.0721], ["N", 0.5, 0.5, 0.0721], ["N", 0.6667, 0.8333, 0.0721], ["N", 0.5, 0.0, 0.0721], ["N", 0.6667, 0.3333, 0.0721], ["N", 0.8333, 0.6667, 0.0721], ["N", 0.8333, 0.1667, 0.0721], ["Ga", 0.0, 0.5, 0.1156], ["Ga", 0.1667, 0.8333, 0.1156], ["Ga", 0.0, 0.0, 0.1156], ["Ga", 0.1667, 0.3333, 0.1156], ["Ga", 0.3333, 0.6667, 0.1156], ["Ga", 0.3333, 0.1667, 0.1156], ["Ga", 0.5, 0.5, 0.1156], ["Ga", 0.6667, 0.8333, 0.1156], ["Ga", 0.5, 0.0, 0.1156], ["Ga", 0.6667, 0.3333, 0.1156], ["Ga", 0.8333, 0.6667, 0.1156], ["Ga", 0.8333, 0.1667, 0.1156], ["N", 0.1667, 0.6667, 0.1299], ["N", 0.3333, 1.0, 0.1299], ["N", 0.1667, 0.1667, 0.1299], ["N", 0.3333, 0.5, 0.1299], ["N", 0.5, 0.8333, 0.1299], ["N", 0.5, 0.3333, 0.1299], ["N", 0.6667, 0.6667, 0.1299], ["N", 0.8333, 1.0, 0.1299], ["N", 0.6667, 0.1667, 0.1299], ["N", 0.8333, 0.5, 0.1299], ["N", 0.0, 0.8333, 0.1299], ["N", 1.0, 0.3333, 0.1299], ["Ga", 0.1667, 0.6667, 0.1734], ["Ga", 0.3333, 1.0, 0.1734], ["Ga", 0.1667, 0.1667, 0.1734], ["Ga", 0.3333, 0.5, 0.1734], ["Ga", 0.5, 0.8333, 0.1734], ["Ga", 0.5, 0.3333, 0.1734], ["Ga", 0.6667, 0.6667, 0.1734], ["Ga", 0.8333, 1.0, 0.1734], ["Ga", 0.6667, 0.1667, 0.1734], ["Ga", 0.8333, 0.5, 0.1734], ["Ga", 0.0, 0.8333, 0.1734], ["Ga", 1.0, 0.3333, 0.1734], ["N", 0.0, 0.5, 0.1877], ["N", 0.1667, 0.8333, 0.1877], ["N", 0.0, 0.0, 0.1877], ["N", 0.1667, 0.3333, 0.1877], ["N", 0.3333, 0.6667, 0.1877], ["N", 0.3333, 0.1667, 0.1877], ["N", 0.5, 0.5, 0.1877], ["N", 0.6667, 0.8333, 0.1877], ["N", 0.5, 0.0, 0.1877], ["N", 0.6667, 0.3333, 0.1877], ["N", 0.8333, 0.6667, 0.1877], ["N", 0.8333, 0.1667, 0.1877], ["Ga", 0.0, 0.5, 0.2312], ["Ga", 0.1667, 0.8333, 0.2312], ["Ga", 0.0, 0.0, 0.2312], ["Ga", 0.1667, 0.3333, 0.2312], ["Ga", 0.3333, 0.6667, 0.2312], ["Ga", 0.3333, 0.1667, 0.2312], ["Ga", 0.5, 0.5, 0.2312], ["Ga", 0.6667, 0.8333, 0.2312], ["Ga", 0.5, 0.0, 0.2312], ["Ga", 0.6667, 0.3333, 0.2312], ["Ga", 0.8333, 0.6667, 0.2312], ["Ga", 0.8333, 0.1667, 0.2312], ["N", 0.1667, 0.6667, 0.2455], ["N", 0.3333, 1.0, 0.2455], ["N", 0.1667, 0.1667, 0.2455], ["N", 0.3333, 0.5, 0.2455], ["N", 0.5, 0.8333, 0.2455], ["N", 0.5, 0.3333, 0.2455], ["N", 0.6667, 0.6667, 0.2455], ["N", 0.8333, 1.0, 0.2455], ["N", 0.6667, 0.1667, 0.2455], ["N", 0.8333, 0.5, 0.2455], ["N", 0.0, 0.8333, 0.2455], ["N", 1.0, 0.3333, 0.2455], ["H", 0.3333, 1.0, 0.2682], ["H", 0.1667, 0.1667, 0.2682], ["H", 0.3333, 0.5, 0.2682], ["H", 0.5, 0.8333, 0.2682], ["H", 0.6667, 0.6667, 0.2682], ["H", 0.6667, 0.1667, 0.2682], ["H", 0.8333, 0.5, 0.2682], ["H", 0.0, 0.8333, 0.2682], ["H", 1.0, 0.3333, 0.2682], ["Lu", 0.4338, 0.2345, 0.7641], ["Si", 0.9589, 0.2608, 0.8148], ["Si", 0.147, 0.9046, 0.788], ["O", 0.8478, 0.1, 0.8251], ["Lu", 0.5272, 0.4134, 0.8792], ["O", 0.116, 0.3016, 0.6685], ["Si", 0.3271, 0.1648, 0.7016], ["Lu", 0.2028, 0.4954, 0.8674], ["Lu", 0.2154, 0.4068, 0.7821], ["O", 0.6234, 0.9195, 0.8544], ["O", 0.9119, 0.5489, 0.9142], ["O", 0.7826, 0.5245, 0.8093], ["O", 0.7998, 0.5488, 0.7081], ["O", 0.1109, 0.3483, 0.8296], ["O", 0.0505, 0.748, 0.7715], ["O", 0.7395, 0.4116, 0.8712], ["Si", 0.8416, 0.4652, 0.6839], ["O", 0.842, 0.8927, 0.8474], ["O", 0.447, 0.8472, 0.8114], ["O", 0.5346, 0.525, 0.9634], ["O", 0.3169, 0.2972, 0.7958], ["O", 0.9442, 0.1344, 0.7142], ["O", 0.6943, 0.3599, 0.665], ["O", 0.9334, 0.4856, 0.7611], ["Si", 0.7904, 0.7537, 0.8702], ["O", 0.8288, 0.1429, 0.6644], ["Lu", 0.5914, 0.5592, 0.8067], ["O", 0.4792, 0.6453, 0.7109], ["Si", 0.3291, 0.278, 0.8321], ["O", 0.3432, 0.4056, 0.8535], ["O", 0.8629, 0.1074, 0.8829], ["O", 0.1967, 0.0139, 0.7094], ["O", 0.1745, 0.3992, 0.9641], ["Si", 0.4899, 0.763, 0.6875], ["Lu", 0.8084, 0.5984, 0.7579], ["O", 0.4226, 0.5997, 0.7927], ["Lu", 0.3246, 0.8343, 0.9328], ["O", 0.7587, 0.7273, 0.787], ["Si", 0.9723, 0.153, 0.6787], ["O", 0.6673, 0.3729, 0.9552], ["O", 0.3025, 0.1358, 0.9565], ["Lu", 0.7422, 0.9446, 0.7252], ["O", 0.2338, 0.125, 0.8438], ["Lu", 0.9111, 0.2953, 0.7424], ["O", 0.9733, 0.5496, 0.6624], ["O", 0.359, 0.7022, 0.8607], ["O", 0.7022, 0.9434, 0.7697], ["Lu", 0.1401, 0.6376, 0.746], ["O", 0.8906, 0.3492, 0.9722], ["O", 0.1343, 0.8345, 0.8219], ["Lu", 0.8491, 0.3363, 0.9282], ["Lu", 0.9375, 0.0406, 0.9201], ["Lu", 0.5357, 0.9972, 0.7674], ["O", 0.9944, 0.2366, 0.7809], ["Lu", 0.0063, 0.7874, 0.9287], ["O", 0.1284, 0.0052, 0.9076], ["Lu", 0.6453, 0.1628, 0.6917], ["O", 0.3409, 0.1999, 0.6668], ["O", 0.6312, 0.8055, 0.6677], ["O", 0.5886, 0.4526, 0.7652], ["O", 0.3566, 0.6857, 0.9574], ["O", 0.4874, 0.0237, 0.6621], ["Lu", 0.862, 0.9355, 0.7951], ["O", 0.4173, 0.9739, 0.8592], ["Lu", 0.2993, 0.4381, 0.6992], ["Lu", 0.0014, 0.8343, 0.6931], ["O", 0.7793, 0.1054, 0.9393], ["O", 0.0212, 0.5478, 0.8593], ["Si", 0.6285, 0.9648, 0.9433], ["O", 0.5021, 0.3337, 0.833], ["Si", 0.7895, 0.008, 0.8559], ["O", 0.8843, 0.3508, 0.8166], ["O", 0.6437, 0.632, 0.8572], ["O", 0.9861, 0.0208, 0.6661], ["Si", 0.6679, 0.5183, 0.9479], ["O", 0.976, 0.9556, 0.9584], ["O", 0.6568, 0.8486, 0.9605], ["O", 0.1217, 0.7397, 0.7107], ["O", 0.3891, 0.2278, 0.9021], ["O", 0.581, 0.1892, 0.7861], ["O", 0.3057, 0.9984, 0.7751], ["O", 0.8132, 0.827, 0.9028], ["O", 0.8606, 0.3501, 0.7017], ["Si", 0.3638, 0.7072, 0.7908], ["O", 0.1953, 0.5979, 0.7963], ["Si", 0.256, 0.1496, 0.9233], ["O", 0.9068, 0.7016, 0.8698], ["Lu", 0.309, 0.8994, 0.692], ["O", 0.3451, 0.7051, 0.6683], ["O", 0.177, 0.7993, 0.9008], ["Lu", 0.0017, 0.5968, 0.8115], ["O", 0.3211, 0.4979, 0.9105], ["O", 0.163, 0.8755, 0.66], ["O", 0.1576, 0.8104, 0.9604], ["O", 0.701, 0.1269, 0.7348], ["O", 0.8109, 0.7931, 0.7213], ["Lu", 0.5111, 0.6665, 0.9303], ["Lu", 0.6826, 0.3169, 0.8229], ["O", 0.3308, 0.289, 0.7225], ["Si", 0.1821, 0.3868, 0.9292], ["O", 0.0618, 0.9867, 0.7848], ["Lu", 0.2144, 0.9416, 0.8637], ["O", 0.4711, 0.4938, 0.6663], ["O", 0.3657, 0.7744, 0.7587], ["O", 0.0556, 0.3881, 0.9107], ["O", 0.5257, 0.9002, 0.7077], ["O", 0.4593, 0.148, 0.7156], ["O", 0.8151, 0.6494, 0.9604], ["O", 0.1596, 0.2291, 0.9235], ["O", 0.635, 0.5506, 0.9149], ["Lu", 0.6629, 0.6267, 0.6911], ["O", 0.537, 0.8703, 0.9152], ["Si", 0.4565, 0.8596, 0.849], ["Si", 0.8957, 0.548, 0.8781], ["O", 0.17, 0.4504, 0.7371], ["O", 0.8311, 0.7117, 0.6614], ["O", 0.5161, 1.0, 0.9597]]}, "structure_after_r2scan": {"lattice_angstrom": [[9.567, 5.524, 0.0], [-9.567, 5.524, 0.0], [0.0, 0.0, 44.928]], "sites_fractional": [["Ga", 0.9969, 0.5056, 0.6236], ["Ga", 0.1653, 0.8364, 0.6216], ["Ga", 0.9981, 0.997, 0.6239], ["Ga", 0.1592, 0.3292, 0.6249], ["Ga", 0.3326, 0.6708, 0.6252], ["Ga", 0.3321, 0.1656, 0.6268], ["Ga", 0.4941, 0.4952, 0.6255], ["Ga", 0.6628, 0.8293, 0.6253], ["Ga", 0.4969, 0.0031, 0.6224], ["Ga", 0.6684, 0.3379, 0.6238], ["Ga", 0.8323, 0.6704, 0.6221], ["Ga", 0.8291, 0.1626, 0.6229], ["N", 0.1676, 0.6678, 0.61], ["N", 0.3326, 0.005, 0.6087], ["N", 0.1659, 0.1671, 0.6109], ["N", 0.3263, 0.4987, 0.612], ["N", 0.4994, 0.8343, 0.6104], ["N", 0.4983, 0.3314, 0.6109], ["N", 0.6589, 0.6634, 0.61], ["N", 0.8289, 0.9949, 0.61], ["N", 0.6679, 0.1703, 0.6098], ["N", 0.8309, 0.503, 0.6086], ["N", 0.9982, 0.8356, 0.6082], ["N", 0.9961, 0.3345, 0.6109], ["Ga", 0.1673, 0.6668, 0.5666], ["Ga", 0.3334, 0.0018, 0.5662], ["Ga", 0.1673, 0.1666, 0.5673], ["Ga", 0.3324, 0.4999, 0.5675], ["Ga", 0.5003, 0.8333, 0.5669], ["Ga", 0.4995, 0.3327, 0.5673], ["Ga", 0.6652, 0.6662, 0.5669], ["Ga", 0.8325, 0.9984, 0.5667], ["Ga", 0.667, 0.1676, 0.5665], ["Ga", 0.8327, 0.5003, 0.566], ["Ga", 0.9997, 0.8339, 0.5658], ["Ga", 0.9999, 0.3338, 0.567], ["N", 0.0, 0.5, 0.5524], ["N", 0.1667, 0.8333, 0.5524], ["N", 0.0, 0.0, 0.5524], ["N", 0.1667, 0.3333, 0.5524], ["N", 0.3333, 0.6667, 0.5524], ["N", 0.3333, 0.1667, 0.5524], ["N", 0.5, 0.5, 0.5524], ["N", 0.6667, 0.8333, 0.5524], ["N", 0.5, 0.0, 0.5524], ["N", 0.6667, 0.3333, 0.5524], ["N", 0.8333, 0.6667, 0.5524], ["N", 0.8333, 0.1667, 0.5524], ["Ga", 0.0, 0.5, 0.5089], ["Ga", 0.1667, 0.8333, 0.5089], ["Ga", 0.0, 0.0, 0.5089], ["Ga", 0.1667, 0.3333, 0.5089], ["Ga", 0.3333, 0.6667, 0.5089], ["Ga", 0.3333, 0.1667, 0.5089], ["Ga", 0.5, 0.5, 0.5089], ["Ga", 0.6667, 0.8333, 0.5089], ["Ga", 0.5, 0.0, 0.5089], ["Ga", 0.6667, 0.3333, 0.5089], ["Ga", 0.8333, 0.6667, 0.5089], ["Ga", 0.8333, 0.1667, 0.5089], ["N", 0.1667, 0.6667, 0.4946], ["N", 0.3333, 1.0, 0.4946], ["N", 0.1667, 0.1667, 0.4946], ["N", 0.3333, 0.5, 0.4946], ["N", 0.5, 0.8333, 0.4946], ["N", 0.5, 0.3333, 0.4946], ["N", 0.6667, 0.6667, 0.4946], ["N", 0.8333, 1.0, 0.4946], ["N", 0.6667, 0.1667, 0.4946], ["N", 0.8333, 0.5, 0.4946], ["N", 0.0, 0.8333, 0.4946], ["N", 1.0, 0.3333, 0.4946], ["Ga", 0.1667, 0.6667, 0.4511], ["Ga", 0.3333, 1.0, 0.4511], ["Ga", 0.1667, 0.1667, 0.4511], ["Ga", 0.3333, 0.5, 0.4511], ["Ga", 0.5, 0.8333, 0.4511], ["Ga", 0.5, 0.3333, 0.4511], ["Ga", 0.6667, 0.6667, 0.4511], ["Ga", 0.8333, 1.0, 0.4511], ["Ga", 0.6667, 0.1667, 0.4511], ["Ga", 0.8333, 0.5, 0.4511], ["Ga", 0.0, 0.8333, 0.4511], ["Ga", 1.0, 0.3333, 0.4511], ["N", 0.0, 0.5, 0.4368], ["N", 0.1667, 0.8333, 0.4368], ["N", 0.0, 0.0, 0.4368], ["N", 0.1667, 0.3333, 0.4368], ["N", 0.3333, 0.6667, 0.4368], ["N", 0.3333, 0.1667, 0.4368], ["N", 0.5, 0.5, 0.4368], ["N", 0.6667, 0.8333, 0.4368], ["N", 0.5, 0.0, 0.4368], ["N", 0.6667, 0.3333, 0.4368], ["N", 0.8333, 0.6667, 0.4368], ["N", 0.8333, 0.1667, 0.4368], ["Ga", 0.0, 0.5, 0.3933], ["Ga", 0.1667, 0.8333, 0.3933], ["Ga", 0.0, 0.0, 0.3933], ["Ga", 0.1667, 0.3333, 0.3933], ["Ga", 0.3333, 0.6667, 0.3933], ["Ga", 0.3333, 0.1667, 0.3933], ["Ga", 0.5, 0.5, 0.3933], ["Ga", 0.6667, 0.8333, 0.3933], ["Ga", 0.5, 0.0, 0.3933], ["Ga", 0.6667, 0.3333, 0.3933], ["Ga", 0.8333, 0.6667, 0.3933], ["Ga", 0.8333, 0.1667, 0.3933], ["N", 0.1667, 0.6667, 0.379], ["N", 0.3333, 1.0, 0.379], ["N", 0.1667, 0.1667, 0.379], ["N", 0.3333, 0.5, 0.379], ["N", 0.5, 0.8333, 0.379], ["N", 0.5, 0.3333, 0.379], ["N", 0.6667, 0.6667, 0.379], ["N", 0.8333, 1.0, 0.379], ["N", 0.6667, 0.1667, 0.379], ["N", 0.8333, 0.5, 0.379], ["N", 0.0, 0.8333, 0.379], ["N", 1.0, 0.3333, 0.379], ["H", 0.3333, 1.0, 0.3563], ["H", 0.1667, 0.1667, 0.3563], ["H", 0.3333, 0.5, 0.3563], ["H", 0.5, 0.8333, 0.3563], ["H", 0.6667, 0.6667, 0.3563], ["H", 0.6667, 0.1667, 0.3563], ["H", 0.8333, 0.5, 0.3563], ["H", 0.0, 0.8333, 0.3563], ["H", 1.0, 0.3333, 0.3563], ["Ga", 0.9934, 0.4831, 0.0016], ["Ga", 0.1658, 0.8275, 0.0006], ["Ga", 0.9994, 0.9949, 0.9972], ["Ga", 0.1726, 0.3356, 0.0025], ["Ga", 0.3343, 0.6627, 0.9986], ["Ga", 0.331, 0.161, 0.9976], ["Ga", 0.5043, 0.5012, 0.0041], ["Ga", 0.6696, 0.8363, 0.0014], ["Ga", 0.5031, 0.9991, 0.0011], ["Ga", 0.671, 0.3355, 0.9979], ["Ga", 0.8372, 0.6686, 0.0018], ["Ga", 0.8443, 0.1861, 0.0009], ["N", 0.1637, 0.6565, 0.0133], ["N", 0.3349, 0.9974, 0.0136], ["N", 0.1669, 0.1632, 0.0128], ["N", 0.3394, 0.5026, 0.0155], ["N", 0.4997, 0.8315, 0.0148], ["N", 0.4998, 0.328, 0.0134], ["N", 0.6727, 0.6723, 0.0157], ["N", 0.8373, 0.0089, 0.0124], ["N", 0.6682, 0.1694, 0.0135], ["N", 0.8335, 0.4993, 0.0147], ["N", 0.0026, 0.8332, 0.0148], ["N", 0.0107, 0.3326, 0.0186], ["Ga", 0.1663, 0.6647, 0.0571], ["Ga", 0.3335, 0.0001, 0.0573], ["Ga", 0.1664, 0.1656, 0.0569], ["Ga", 0.3336, 0.501, 0.0584], ["Ga", 0.4994, 0.8326, 0.0578], ["Ga", 0.4997, 0.3311, 0.0572], ["Ga", 0.668, 0.6681, 0.0586], ["Ga", 0.835, 0.0022, 0.0568], ["Ga", 0.6669, 0.1675, 0.0575], ["Ga", 0.833, 0.4997, 0.0579], ["Ga", 0.0004, 0.8337, 0.0578], ["Ga", 0.0012, 0.3332, 0.06], ["N", 0.0, 0.5, 0.0721], ["N", 0.1667, 0.8333, 0.0721], ["N", 0.0, 0.0, 0.0721], ["N", 0.1667, 0.3333, 0.0721], ["N", 0.3333, 0.6667, 0.0721], ["N", 0.3333, 0.1667, 0.0721], ["N", 0.5, 0.5, 0.0721], ["N", 0.6667, 0.8333, 0.0721], ["N", 0.5, 0.0, 0.0721], ["N", 0.6667, 0.3333, 0.0721], ["N", 0.8333, 0.6667, 0.0721], ["N", 0.8333, 0.1667, 0.0721], ["Ga", 0.0, 0.5, 0.1156], ["Ga", 0.1667, 0.8333, 0.1156], ["Ga", 0.0, 0.0, 0.1156], ["Ga", 0.1667, 0.3333, 0.1156], ["Ga", 0.3333, 0.6667, 0.1156], ["Ga", 0.3333, 0.1667, 0.1156], ["Ga", 0.5, 0.5, 0.1156], ["Ga", 0.6667, 0.8333, 0.1156], ["Ga", 0.5, 0.0, 0.1156], ["Ga", 0.6667, 0.3333, 0.1156], ["Ga", 0.8333, 0.6667, 0.1156], ["Ga", 0.8333, 0.1667, 0.1156], ["N", 0.1667, 0.6667, 0.1299], ["N", 0.3333, 1.0, 0.1299], ["N", 0.1667, 0.1667, 0.1299], ["N", 0.3333, 0.5, 0.1299], ["N", 0.5, 0.8333, 0.1299], ["N", 0.5, 0.3333, 0.1299], ["N", 0.6667, 0.6667, 0.1299], ["N", 0.8333, 1.0, 0.1299], ["N", 0.6667, 0.1667, 0.1299], ["N", 0.8333, 0.5, 0.1299], ["N", 0.0, 0.8333, 0.1299], ["N", 1.0, 0.3333, 0.1299], ["Ga", 0.1667, 0.6667, 0.1734], ["Ga", 0.3333, 1.0, 0.1734], ["Ga", 0.1667, 0.1667, 0.1734], ["Ga", 0.3333, 0.5, 0.1734], ["Ga", 0.5, 0.8333, 0.1734], ["Ga", 0.5, 0.3333, 0.1734], ["Ga", 0.6667, 0.6667, 0.1734], ["Ga", 0.8333, 1.0, 0.1734], ["Ga", 0.6667, 0.1667, 0.1734], ["Ga", 0.8333, 0.5, 0.1734], ["Ga", 0.0, 0.8333, 0.1734], ["Ga", 1.0, 0.3333, 0.1734], ["N", 0.0, 0.5, 0.1877], ["N", 0.1667, 0.8333, 0.1877], ["N", 0.0, 0.0, 0.1877], ["N", 0.1667, 0.3333, 0.1877], ["N", 0.3333, 0.6667, 0.1877], ["N", 0.3333, 0.1667, 0.1877], ["N", 0.5, 0.5, 0.1877], ["N", 0.6667, 0.8333, 0.1877], ["N", 0.5, 0.0, 0.1877], ["N", 0.6667, 0.3333, 0.1877], ["N", 0.8333, 0.6667, 0.1877], ["N", 0.8333, 0.1667, 0.1877], ["Ga", 0.0, 0.5, 0.2312], ["Ga", 0.1667, 0.8333, 0.2312], ["Ga", 0.0, 0.0, 0.2312], ["Ga", 0.1667, 0.3333, 0.2312], ["Ga", 0.3333, 0.6667, 0.2312], ["Ga", 0.3333, 0.1667, 0.2312], ["Ga", 0.5, 0.5, 0.2312], ["Ga", 0.6667, 0.8333, 0.2312], ["Ga", 0.5, 0.0, 0.2312], ["Ga", 0.6667, 0.3333, 0.2312], ["Ga", 0.8333, 0.6667, 0.2312], ["Ga", 0.8333, 0.1667, 0.2312], ["N", 0.1667, 0.6667, 0.2455], ["N", 0.3333, 1.0, 0.2455], ["N", 0.1667, 0.1667, 0.2455], ["N", 0.3333, 0.5, 0.2455], ["N", 0.5, 0.8333, 0.2455], ["N", 0.5, 0.3333, 0.2455], ["N", 0.6667, 0.6667, 0.2455], ["N", 0.8333, 1.0, 0.2455], ["N", 0.6667, 0.1667, 0.2455], ["N", 0.8333, 0.5, 0.2455], ["N", 0.0, 0.8333, 0.2455], ["N", 1.0, 0.3333, 0.2455], ["H", 0.3333, 1.0, 0.2682], ["H", 0.1667, 0.1667, 0.2682], ["H", 0.3333, 0.5, 0.2682], ["H", 0.5, 0.8333, 0.2682], ["H", 0.6667, 0.6667, 0.2682], ["H", 0.6667, 0.1667, 0.2682], ["H", 0.8333, 0.5, 0.2682], ["H", 0.0, 0.8333, 0.2682], ["H", 1.0, 0.3333, 0.2682], ["Lu", 0.4458, 0.2131, 0.7646], ["Si", 0.9724, 0.2376, 0.8136], ["Si", 0.161, 0.884, 0.7877], ["O", 0.8553, 0.0751, 0.822], ["Lu", 0.5437, 0.3994, 0.8796], ["O", 0.12, 0.2968, 0.6678], ["Si", 0.3297, 0.1588, 0.7022], ["Lu", 0.2128, 0.4736, 0.8659], ["Lu", 0.2294, 0.3844, 0.7804], ["O", 0.6362, 0.9025, 0.8548], ["O", 0.923, 0.5434, 0.9145], ["O", 0.793, 0.4977, 0.8095], ["O", 0.8148, 0.547, 0.7083], ["O", 0.1246, 0.319, 0.8286], ["O", 0.0624, 0.7272, 0.7719], ["O", 0.7554, 0.391, 0.8735], ["Si", 0.8497, 0.4572, 0.6842], ["O", 0.8512, 0.8698, 0.8445], ["O", 0.4599, 0.8244, 0.812], ["O", 0.5357, 0.5216, 0.9636], ["O", 0.3347, 0.2806, 0.7965], ["O", 0.9529, 0.1278, 0.7134], ["O", 0.7011, 0.3553, 0.6654], ["O", 0.9486, 0.4692, 0.762], ["Si", 0.8059, 0.7363, 0.8682], ["O", 0.8335, 0.1383, 0.6643], ["Lu", 0.6028, 0.5345, 0.8067], ["O", 0.4842, 0.6365, 0.7105], ["Si", 0.3428, 0.2598, 0.8329], ["O", 0.3589, 0.3884, 0.8543], ["O", 0.8823, 0.091, 0.8792], ["O", 0.201, 0.0063, 0.7097], ["O", 0.1718, 0.3863, 0.964], ["Si", 0.4932, 0.7542, 0.6874], ["Lu", 0.8197, 0.5715, 0.7586], ["O", 0.4363, 0.5775, 0.7922], ["Lu", 0.3272, 0.8275, 0.9327], ["O", 0.7709, 0.7019, 0.7864], ["Si", 0.9778, 0.1472, 0.678], ["O", 0.6661, 0.3683, 0.9556], ["O", 0.3073, 0.1305, 0.9574], ["Lu", 0.749, 0.9357, 0.723], ["O", 0.244, 0.1068, 0.8442], ["Lu", 0.9207, 0.2809, 0.7423], ["O", 0.9818, 0.5389, 0.6628], ["O", 0.3739, 0.6804, 0.8611], ["O", 0.7114, 0.9218, 0.7678], ["Lu", 0.1546, 0.6232, 0.7455], ["O", 0.8887, 0.3404, 0.9718], ["O", 0.152, 0.8161, 0.8215], ["Lu", 0.8447, 0.3242, 0.9274], ["Lu", 0.9477, 0.0331, 0.9183], ["Lu", 0.5445, 0.9753, 0.7679], ["O", 0.0072, 0.2184, 0.7793], ["Lu", 0.009, 0.7776, 0.9283], ["O", 0.1414, 0.9965, 0.9082], ["Lu", 0.6502, 0.1558, 0.6925], ["O", 0.3396, 0.1956, 0.6674], ["O", 0.6361, 0.8014, 0.6677], ["O", 0.601, 0.4287, 0.7647], ["O", 0.3552, 0.6772, 0.9578], ["O", 0.4934, 0.0205, 0.662], ["Lu", 0.8723, 0.9113, 0.7923], ["O", 0.4248, 0.9496, 0.8596], ["Lu", 0.3044, 0.4285, 0.6986], ["Lu", 0.0077, 0.8209, 0.6939], ["O", 0.7812, 0.0936, 0.936], ["O", 0.0356, 0.5285, 0.8598], ["Si", 0.6316, 0.9557, 0.9422], ["O", 0.5152, 0.3112, 0.8343], ["Si", 0.8024, 0.9871, 0.8533], ["O", 0.9002, 0.3297, 0.817], ["O", 0.6576, 0.6125, 0.8563], ["O", 0.9909, 0.0153, 0.6653], ["Si", 0.6685, 0.5142, 0.9481], ["O", 0.9755, 0.9492, 0.9582], ["O", 0.657, 0.8397, 0.96], ["O", 0.1341, 0.7308, 0.7114], ["O", 0.4027, 0.2199, 0.9035], ["O", 0.5898, 0.1671, 0.7876], ["O", 0.3192, 0.975, 0.774], ["O", 0.8388, 0.8153, 0.9004], ["O", 0.863, 0.3408, 0.7027], ["Si", 0.3759, 0.6837, 0.7914], ["O", 0.2081, 0.573, 0.7973], ["Si", 0.2654, 0.1418, 0.9236], ["O", 0.919, 0.6803, 0.8665], ["Lu", 0.317, 0.896, 0.6927], ["O", 0.35, 0.697, 0.6679], ["O", 0.1787, 0.7834, 0.9009], ["Lu", 0.0148, 0.5763, 0.8116], ["O", 0.3133, 0.4867, 0.9108], ["O", 0.1686, 0.8661, 0.6604], ["O", 0.1615, 0.8062, 0.9606], ["O", 0.7068, 0.1147, 0.7351], ["O", 0.8203, 0.79, 0.72], ["Lu", 0.5036, 0.653, 0.9299], ["Lu", 0.6962, 0.2924, 0.8243], ["O", 0.3345, 0.282, 0.7234], ["Si", 0.1767, 0.3709, 0.9292], ["O", 0.0776, 0.9679, 0.7844], ["Lu", 0.2231, 0.9226, 0.8632], ["O", 0.4796, 0.4897, 0.6658], ["O", 0.3763, 0.7514, 0.7595], ["O", 0.0447, 0.3597, 0.9111], ["O", 0.5254, 0.8902, 0.7077], ["O", 0.4638, 0.1426, 0.7153], ["O", 0.8172, 0.6438, 0.9603], ["O", 0.1676, 0.2195, 0.9231], ["O", 0.6365, 0.5449, 0.9149], ["Lu", 0.6705, 0.6187, 0.6916], ["O", 0.5363, 0.8586, 0.9148], ["Si", 0.4685, 0.8382, 0.8495], ["Si", 0.912, 0.5335, 0.8783], ["O", 0.1769, 0.4349, 0.736], ["O", 0.8362, 0.703, 0.6615], ["O", 0.5233, 0.9952, 0.9593]]}, "definitions": "The barrier for holes is the channel's valence edge less the insulator's, and that for electrons is the insulator's conduction edge less the channel's. By our own rule, the glass's valence edge passes over one filled level for every 20 anions, which in oxides usually puts it 0.2 to 0.7 eV under the highest, and with nitrogen can put it further. Its conduction edge passes over up to as many empty levels that are spread over fewer than ten atoms.", "run_times": ["r²SCAN and HSE06 on the channel's crystal (4 atoms): 11 s on 16 vCPUs (Intel Xeon).", "melt, quench and vibrations of the glass with PET-MAD, 6 runs (108 atoms): 1,813 to 1,977 s each on 4 vCPUs (AMD EPYC, Intel Xeon).", "r²SCAN relaxation of the glass in the DFT code, 6 runs (108 atoms): 291 to 791 s each on 16 vCPUs (AMD EPYC).", "levels of the glass in the DFT code, once with HSE06 and twice with dielectric-dependent PBE0, 6 runs (108 atoms): 370 to 721 s each on 16 vCPUs (AMD EPYC, Intel Xeon).", "melt and quench of the insulator on the channel with PET-MAD, 10 runs (285 atoms): 726 to 1,690 s each on 16 vCPUs (AMD EPYC, Intel Xeon).", "r²SCAN relaxation of the stack in the DFT code, 10 runs (375 atoms): 449 to 918 s each on 16 vCPUs (AMD EPYC, Intel Xeon)."]}